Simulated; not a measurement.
{"formula": "InSnF5", "space_group": "Immm", "property": "phonon spectrum", "method": {"name": "harmonic phonons by finite displacements in r²SCAN", "program": "Our DFT code for the forces and phonopy 4.13 for the interpolation, with our own scripts for the force constants and sums", "known_error": "In our tests of r²SCAN, 11 of 136 crystals with a measured structure had an imaginary mode, and in 7 crystals whose lowest mode was at 20i to 73i cm⁻¹, VASP's lay within 9 cm⁻¹ of it."}, "notes": ["The force constants are from frozen waves at 12 distinct wavevectors, on a superlattice that is at least 16 Å across.", "The LO–TO splitting is from Born charges and ε∞ found by perturbation theory in our DFT code with r²SCAN.", "The optical frequencies at Γ are without the shift of the longitudinal modes.", "The zone's boundary is listed only where a wave doubles the cell.", "The dispersion's lines are in the reciprocal axes of the conventional cell, and run from Γ up to the wave that doubles the primitive cell. A point with * is interpolated, which is least sure for the lowest branches, and can make a real mode imaginary. At ζ = 0 the longitudinal modes have their shift for that direction.", "A negative frequency is an imaginary one.", "Wavevectors q are in the reciprocal axes of the conventional cell.", "The values leave out spin–orbit coupling.", "The remaining notes are on the crystal's structure and ground state.", "The gap of a halide in r²SCAN is typically 25 to 35% too narrow, by our tests."], "caution": "Some of these results are doubtful; see the notes after them.", "values": {"has_imaginary_modes": true, "most_imaginary_frequency_cm-1": -149, "most_imaginary_at": "q = (1/2, 0, 1/2)", "highest_frequency_cm-1": 575, "optical_frequencies_at_gamma_cm-1": [-142, 23, 41, 69, 80, 110, 116, 137, 147, 182, 184, 189, 198, 378, 394, 420, 505, 533], "highest_longitudinal_frequency_at_gamma_cm-1": 574, "frequencies_at_zone_boundary_cm-1": {"q = (1/2, 0, 1/2)": [-149, -44, 9, 57, 74, 108, 112, 128, 130, 134, 160, 171, 185, 194, 220, 282, 314, 374, 403, 503, 570], "q = (0, 0, 1)": [-142, -36, -18, 26, 45, 61, 66, 83, 91, 111, 131, 132, 161, 181, 200, 257, 394, 422, 440, 519, 533], "q = (1/2, 1/2, 0)": [-134, -25, 41, 54, 54, 58, 75, 83, 113, 123, 171, 188, 197, 198, 254, 256, 349, 403, 420, 445, 570], "q = (0, 1/2, 1/2)": [-132, -25, 49, 67, 74, 87, 93, 111, 111, 118, 122, 129, 182, 185, 187, 219, 305, 446, 481, 532, 533]}, "dispersion_cm-1": {"(ζ, 0, 0)": {"ζ = 0": [0, 0, 0, 21, 23, 41, 78, 80, 110, 116, 147, 182, 184, 189, 198, 281, 378, 394, 420, 505, 574], "ζ = 1/4*": [-47, 21, 30, 37, 60, 61, 87, 120, 134, 140, 164, 165, 174, 184, 194, 271, 365, 394, 420, 475, 575], "ζ = 1/2": [-148, -23, 36, 45, 46, 72, 97, 121, 128, 147, 158, 173, 182, 208, 218, 279, 349, 403, 420, 446, 571], "ζ = 3/4*": [-54, -24, 41, 56, 62, 65, 68, 96, 111, 137, 137, 158, 164, 186, 204, 242, 399, 400, 421, 469, 567], "ζ = 1": [-142, -36, -18, 26, 45, 61, 66, 83, 91, 111, 131, 132, 161, 181, 200, 257, 394, 422, 440, 519, 533]}, "(0, ζ, 0)": {"ζ = 0": [-142, 0, 0, 0, 23, 64, 69, 110, 116, 131, 137, 147, 182, 189, 198, 201, 378, 420, 473, 505, 533], "ζ = 1/4*": [-134, 8, 17, 18, 48, 68, 69, 112, 116, 123, 136, 141, 176, 176, 199, 215, 373, 421, 473, 509, 533], "ζ = 1/2": [-133, -12, 22, 48, 68, 75, 78, 101, 110, 114, 117, 128, 168, 185, 195, 236, 366, 421, 471, 513, 533], "ζ = 3/4*": [-145, -18, 34, 39, 42, 71, 78, 88, 90, 112, 128, 129, 163, 187, 197, 251, 376, 422, 458, 516, 533], "ζ = 1": [-142, -36, -18, 26, 45, 61, 66, 83, 91, 111, 131, 132, 161, 181, 200, 257, 394, 422, 440, 519, 533]}, "(0, 0, ζ)": {"ζ = 0": [-142, 0, 0, 0, 23, 41, 69, 80, 116, 122, 137, 182, 184, 189, 192, 199, 378, 394, 505, 533, 554], "ζ = 1/4*": [-142, -19, 11, 15, 46, 63, 71, 86, 114, 123, 137, 178, 182, 184, 193, 197, 376, 394, 499, 533, 555], "ζ = 1/2": [-141, -33, 19, 28, 50, 77, 88, 94, 111, 122, 136, 150, 169, 182, 197, 216, 378, 394, 485, 533, 546], "ζ = 3/4*": [-141, -35, 24, 41, 54, 64, 81, 86, 94, 110, 133, 133, 163, 181, 199, 246, 394, 395, 465, 528, 533], "ζ = 1": [-142, -36, -18, 26, 45, 61, 66, 83, 91, 111, 131, 132, 161, 181, 200, 257, 394, 422, 440, 519, 533]}}, "density_of_states": {"bin_width_cm-1": 40, "percent_of_modes": [5, 13, 16, 9, 16, 6, 3, 1, 3, 3, 6, 3, 3, 2, 3], "percent_imaginary": 8.8}, "mean_frequency_cm-1": null, "zero_point_energy_meV_per_atom": null, "vibrational_entropy_J_per_K_mol_atoms": null, "isochoric_heat_capacity_J_per_K_mol_atoms": null}, "structure": {"cell": {"a": 4.169, "b": 6.954, "c": 8.656}, "sites": [["In", "2a", 0, 0, 0], ["Sn", "2c", 0.5, 0.5, 0], ["F", "2b", 0, 0.5, 0.5], ["F", "4g", 0, 0.3009, 0], ["F", "4i", 0, 0, 0.2371]], "relaxed_in": "r²SCAN", "starting_structure": "a calculated one from the Alexandria database"}, "ground_state": {"method": "r²SCAN", "program": "our DFT code", "energy_above_hull_meV_per_atom": 83, "magnetic_order": "none"}, "notes_on_the_results": {"notes": ["There are imaginary modes at 12 of the 12 wavevectors that were calculated. The lowest calculated mode is 149i cm⁻¹ at q = (1/2, 0, 1/2). It has 100% of its kinetic energy on F, and moves the atoms mostly along a. F moves furthest. So the crystal would distort at 0 K, unless zero-point motion prevents it. Heat can make such a structure stable, which harmonic phonons can't show.", "The sums over the modes don't count as values, since they need every mode to be real. With every imaginary mode, which is 8.8% of all, taken as a real one of the same size, the sums over the zone give a mean frequency of 198 cm⁻¹, a zero-point energy of 36.9 meV per atom, and at 298 K an entropy of 35.9 and a heat capacity of 22.4 J/(K·mol of atoms). The lowest gap in the spectrum runs from 282 to 305 cm⁻¹."]}, "run_times": {"this_property": ["Our DFT code, r²SCAN single point, 11 runs (7 atoms, 192 k-points): 9 to 18 s each on 4 vCPUs (AMD EPYC), summing to 2.6 min.", "Our DFT code, r²SCAN single point, 68 runs: from 7 s (14 atoms, 96 k-points) to 22 s (28 atoms, 48 k-points) on 16 vCPUs (AMD EPYC), summing to 17 min.", "Our DFT code, r²SCAN DFPT permittivity and Born charges with their ground state (7 atoms, 80 k-points, further k-points of its own for the field's response): 16 s on 4 vCPUs (AMD EPYC).", "phonopy, phonon spectrum and thermal properties from given force constants (7 atoms): 2 s on 4 vCPUs (Intel Xeon).", "phonopy, phonon density of states from given force constants (7 atoms): 2 s on 4 vCPUs (Intel Xeon).", "phonopy, phonon dispersion from given force constants (7 atoms): 1 s on 4 vCPUs (Intel Xeon).", "Together these used 4.6 vCPU-hours."]}}